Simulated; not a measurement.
{"formula": "Eu2NiMnO6", "space_group": "P2_1/c", "property": "orbital make-up of the electronic states", "method": {"name": "r²SCAN+U (U = 2.4 eV on Ni and 1.7 eV on Mn), with Löwdin's projections of the states", "program": "our DFT code", "known_error": "In our tests on eleven compounds of Cr to Ni, VASP's U, which acts on other orbitals than our DFT code's, gave the d states 1 to 9 points more of the valence edge, in one made the lowest empty state another band's, and moved the d states' centre up by up to 0.4 eV and the anion's p down by up to 0.6 in the five where those were compared, while another choice of orbitals often changes a share by 10 to 60% of itself."}, "notes": ["Our DFT code projects the states on free atoms' orbitals, made orthogonal by Löwdin's method, and our own script averages over energy, so counts and shares are approximate.", "A shell's centre is the mean energy of the middle 80% of its filled states, over all its element's atoms, and its marks are the means around their 10% and 90% points. Its count includes its share of the bonds, so a formally empty shell has one too.", "What a shell has below the lowest energy that is counted, as in the 2s bands of N, O and F, is left out, so its count can be short.", "Energies are from the valence-band top, and states are counted down to −12 eV. A shell may have gaps between its marks, so its centre is a mean and needn't be a level. Weight in a distant band can pull a mark far out, and the centre too.", "The U lowers the filled states of the shell that it acts on and raises the empty ones, so these figures depend on its size.", "The shares of the highest filled and the lowest empty state are means over any states that are degenerate with them. Those within 0.3 eV can differ, since a flatter band nearby can outweigh that state.", "The rest of the states lies in shells that aren't named, such as most elements' outer s, or in no orbital, as between the atoms. Most metals' empty p shells aren't projected on, so their neighbours' counts and shares take in part of that weight.", "The d shell of Eu is wide enough to take in part of the neighbours' states, so its weight in the filled states can be too high.", "These states are calculated without spin–orbit coupling, which would split Eu 4f.", "The remaining notes are on the crystal's structure and ground state.", "r²SCAN puts Eu's filled 4f levels too high, which narrows the gap of a compound of divalent Eu or closes it, and its volume can be 5% too small. It also binds trivalent Eu too weakly, by about 0.6 eV for each Eu atom beyond its usual error, in our test against measurement.", "Beside the open 4f shell of trivalent Ce, Eu or Yb, the gap in r²SCAN+U usually opens at the 4f levels, and was 4 to 8 times too narrow in our tests on five oxides.", "r²SCAN+U can choose the wrong magnetic order, or give one to a crystal that really has none."], "caution": "The crystal's structure or ground state is in some doubt; see the notes after the results.", "values": {"filled_shells": {"Eu 5d": {"electrons_per_atom": 1.1, "centre_eV": -3.38, "lower_mark_eV": -5.5, "upper_mark_eV": -1.2}, "Eu 4f": {"electrons_per_atom": 6.2, "centre_eV": -1.17, "lower_mark_eV": -2.0, "upper_mark_eV": -0.5}, "Ni 3d": {"electrons_per_atom": 8.2, "centre_eV": -2.97, "lower_mark_eV": -5.5, "upper_mark_eV": -0.9}, "Mn 3d": {"electrons_per_atom": 4.8, "centre_eV": -4.15, "lower_mark_eV": -5.9, "upper_mark_eV": -1.4}, "O 2p": {"electrons_per_atom": 4.9, "centre_eV": -2.85, "lower_mark_eV": -5.3, "upper_mark_eV": -0.9}}, "shares_within_0.3_eV_of_the_valence_band_top_percent": {"O 2p": 54, "Eu 4f": 28, "Ni 3d": 12, "Mn 3d": 2, "Eu 5d": 1, "the rest": 3}, "shares_within_0.3_eV_of_the_conduction_band_bottom_percent": {"Eu 4f": 80, "O 2p": 16, "Ni 3d": 1, "Eu 5d": 1, "Mn 3d": 1, "the rest": 2}, "shares_of_the_highest_filled_state_percent": {"O 2p": 67, "Ni 3d": 19, "Eu 4f": 11, "Eu 5d": 1, "the rest": 2}, "shares_of_the_lowest_empty_state_percent": {"Eu 4f": 92, "O 2p": 6, "the rest": 1}, "other_spins_edge_below_the_valence_band_top_eV": 0.62, "other_spins_edge_above_the_conduction_band_bottom_eV": 2.6, "top_and_bottom_have_opposite_spins": false}, "structure": {"cell": {"a": 5.362, "b": 5.44, "c": 9.317, "beta": 125}, "sites": [["Eu", "4e", 0.2443, 0.0447, 0.7495], ["Ni", "2a", 0, 0, 0], ["Mn", "2d", 0.5, 0, 0.5], ["O", "4e", 0.1672, 0.1892, 0.4609], ["O", "4e", 0.273, 0.7064, 0.4606], ["O", "4e", 0.337, 0.0193, 0.2578]], "relaxed_in": "r²SCAN+U (U = 2.4 eV on Ni and 1.7 eV on Mn)", "starting_structure": "a guess, made by putting other elements into another crystal's structure, and relaxing or resizing it with learned potentials"}, "ground_state": {"method": "r²SCAN+U", "program": "our DFT code", "energy_above_hull_meV_per_atom": 0, "magnetic_order": "ferromagnetic"}, "notes_on_the_results": {"notes": ["The remaining notes are on the crystal's structure and ground state.", "Its Eu has a moment of about 6 μB, which marks it as trivalent, or nearly so. The real trivalent ion has no moment in its ground state, since its orbital moment, which is left out here, cancels its spin. r²SCAN+U also puts its one empty majority-spin 4f level at or just above the Fermi level, which closes any real gap or makes it far too narrow.", "The electrons with a U may settle in several states, and this is the lowest that a search found in this cell."]}, "run_times": {"this_property": ["Our DFT code, r²SCAN+U single point with density of states (20 atoms, 144 k-points, 880-point k-mesh for the density of states, spin-polarised): 3.4 min on 16 vCPUs (Intel Xeon)."]}}